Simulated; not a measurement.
{"formula": "K3B3O4(OH)4·2H2O", "space_group": "Cmc2_1", "property": "band gap", "method": {"name": "HSE06, without phonons or spin–orbit coupling, but for the values that name the coupling", "program": "dft"}, "notes": ["HSE06's band edges were sought on its k-mesh, at points where the ground state's bands lie at or near their edges, and where its own levels pointed to a narrower gap. So a place that symmetry doesn't fix is usually taken from those bands, and is only rough.", "Coordinates of k are in the reciprocal axes of the conventional cell."], "values": {"band_gap_eV": 6.52, "gap_type": "indirect", "valence_top_at": "near k = (1, 0.33, 0)", "conduction_bottom_at": "Γ", "least_direct_gap_eV": 6.55, "least_direct_gap_at": "Γ", "band_gap_with_spin_orbit_eV": 6.52}, "structure": {"cell": {"a": 13.612, "b": 7.797, "c": 8.989}, "sites": [["K", "4a", 0, 0.0623, 0], ["K", "8b", 0.2116, 0.4519, 0.0077], ["H", "8b", 0.0776, 0.272, 0.5356], ["H", "8b", 0.1007, 0.2225, 0.7596], ["H", "8b", 0.1601, 0.0484, 0.77], ["H", "8b", 0.2321, 0.2184, 0.2403], ["B", "4a", 0, 0.4779, 0.7421], ["B", "8b", 0.092, 0.2522, 0.3052], ["O", "4a", 0, 0.1685, 0.2745], ["O", "4a", 0, 0.3115, 0.697], ["O", "8b", 0.0882, 0.438, 0.2657], ["O", "8b", 0.1249, 0.2319, 0.4616], ["O", "8b", 0.1592, 0.1672, 0.8077], ["O", "8b", 0.169, 0.1677, 0.2122]], "relaxed_in": "r²SCAN", "starting_structure": "a measured one from the Crystallography Open Database"}, "ground_state": {"method": "r²SCAN", "program": "dft", "energy_above_hull_meV_per_atom": 0, "band_gap_eV": 5.3, "magnetic_order": "none"}, "notes_on_the_results": {"notes": ["Spin–orbit coupling doesn't change the gap in r²SCAN on this structure, and so is taken not to change HSE06's."], "on_the_method": {"known_error": "In our tests on 19 crystals other than halides to which it gave over 6 eV, HSE06 missed the measured gap, mostly an edge of absorption, by 0.65 eV on average, and was usually too narrow."}}, "run_times": {"this_property": ["HSE06 single point with band energies (48 atoms, 3×3×3 k-mesh, bands at 5 k-points): 84 s on 16 vCPUs (AMD EPYC).", "r²SCAN+SOC single point with band energies (48 atoms, 3×3×3 k-mesh, with a search for the band edges over many further k-points): 1.8 min on 16 vCPUs (AMD EPYC).", "Together these used 52 vCPU-minutes.", "Of these, the runs added for a study of the band edges with spin–orbit coupling (methods run: r²SCAN+SOC) used 29 vCPU-minutes.", "A calculation may also rest on runs that weren't added for it."]}}